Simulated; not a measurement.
{"formula": "Cu2GeS3", "space_group": "Cc", "property": "relaxed structure and ground state", "method": {"name": "PBEsol", "program": "VASP 6.6.1", "in_general": "The crystal is relaxed with density functional theory in VASP, a plane-wave PAW code, using PBEsol, a GGA functional, with spin. DFT starts from a learned potential's guess (PET-MAD or PET-OMat) where that lies near the starting structure, and from the starting structure too where the guess goes far. A few collinear magnetic orders are tried wherever a moment survives, and the relaxation keeps the starting symmetry unless such an order lowers it. All this is at 0 K, for perfectly ordered crystals, without zero-point energy, spin–orbit coupling, a Hubbard U or long-range dispersion forces. VASP gives the energies, forces and stresses, and our own optimiser moves the atoms and the cell, with the stress corrected for the finite cutoff."}, "values": {"volume_Å3_per_atom": 17.95, "density_g_per_cm3": 4.56, "formation_energy_eV_per_atom": -0.359, "band_gap_eV": 0.15, "least_direct_gap_eV": 0.17, "magnetic_order": "none"}, "structure": {"cell": {"a": 6.385, "b": 11.127, "c": 6.42, "beta": 109.13}, "sites": [["Cu", "4a", 0, 0.0837, 0], ["Cu", "4a", 0.0069, 0.2532, 0.5005], ["Ge", "4a", 0.0211, 0.4119, 0.0194], ["S", "4a", 0.3783, 0.0834, 0.1313], ["S", "4a", 0.3817, 0.2498, 0.6292], ["S", "4a", 0.3893, 0.4146, 0.1265]], "relaxed_in": "PBEsol", "starting_structure": "a calculated one from the Materials Project", "before_relaxation": {"space_group": "Cc", "cell": {"a": 6.418, "b": 11.203, "c": 6.44, "beta": 109.07}, "sites": [["Cu", "4a", 0, 0.085, 0], ["Cu", "4a", 0.0053, 0.2519, 0.5002], ["Ge", "4a", 0.0206, 0.4126, 0.0192], ["S", "4a", 0.3801, 0.0823, 0.1335], ["S", "4a", 0.3818, 0.2471, 0.6272], ["S", "4a", 0.3846, 0.4156, 0.1247]]}}, "notes_on_the_results": {"notes": ["Relaxed Cu₂GeS₃: space group Cc, 12 atoms in the primitive cell, 17.95 Å³ per atom, 4.56 g/cm³", "Neighbours: Cu1 has 4 S at 2.25 to 2.28 Å [CuS₄ tetrahedron]. Cu2 has 4 S (1 at 2.25, 2 at 2.26 and 1 at 2.27 Å) [CuS₄ tetrahedron]. Ge has 4 S (2 at 2.22, 1 at 2.33 and 1 at 2.36 Å) [GeS₄ tetrahedron, angles 105 to 114°]. S1 has 2 Cu at 2.27 and 2.28 Å and 2 Ge at 2.33 and 2.36 Å. S2 has 1 Ge at 2.22 Å and 3 Cu (1 at 2.25 and 2 at 2.26 Å). S3 has 1 Ge at 2.22 Å and 3 Cu (1 at 2.25, 1 at 2.26 and 1 at 2.27 Å). The shortest Cu–Ge distance is 3.56 Å, Cu–Cu 3.63 Å and Ge–Ge 3.76 Å.", "Formation energy: −0.359 eV per atom, from fcc Cu (space group Fm-3m), Ge (space group Fd-3m) and orthorhombic S₈ (space group Fddd).", "Magnetism: no moments survive from a start with parallel spins.", "Band gap (PBEsol): 0.15 eV, indirect, from a point near k = (0.06, 0, 0) to Γ. At their nearest, the two edges' k-points lie 0.06 Å⁻¹ apart. The least direct gap is 0.17 eV, at Γ. Here k is in the reciprocal axes of the conventional cell."]}, "run_times": {"this_calculation": ["VASP, PBEsol single point, 3 runs (12 atoms): from 42 s (3×3×3 k-mesh, spin-polarised, light settings) to 79 s (128 k-points) on 16 vCPUs, summing to 3.0 min.", "The learned potential PET-OMat, finite-difference Hessian to precondition DFT's relaxation (12 atoms): 7 s on 4 vCPUs (AMD EPYC).", "VASP, PBEsol relaxation (12 atoms, 45 k-points, 3 steps): 61 s on 16 vCPUs (Intel Xeon).", "VASP, PBEsol single point with band energies (12 atoms, 96 k-points, bands at 244 k-points): 2.9 min on 16 vCPUs (AMD EPYC).", "Together these used 1.8 vCPU-hours."]}}